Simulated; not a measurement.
{"formula": "V3Pd2", "space_group": "I4/mmm", "property": "relaxed structure and formation energy", "method": {"name": "r²SCAN", "program": "dft", "known_error": "On magnetic metals in our tests, it missed measured formation enthalpies by 0.08 eV per atom and volumes by 2% on average. Its competing phases and elements may have used one too. Put on one zero, their energies agreed within 0.13 meV per atom in nine of ten, but about one magnetic run in fifty ended in another state."}, "notes": ["A learned potential took the relaxation's first steps, and DFT finished it. No distortion of lower symmetry was looked for, except any that an order of spins or orbitals brings, so the crystal may be unstable against one.", "The hull is built from a list of measured and predicted phases of these elements, in the same method. Most of those were relaxed by a learned potential and then loosely by DFT, which in a few left the potential's cell as it was.", "In our tests the cohesive energies of 22 transition metals missed by 0.4 eV per atom on average, and a compound carries its elements' errors in proportion.", "The states at the Fermi level are averaged over about 0.1 eV.", "A label such as V1 counts that element's sites, in the structure's order.", "The formation energy is relative to bcc V and fcc Pd (ferromagnetic in r²SCAN, unlike the real metal; the moments lower it by about 10 meV per atom).", "r²SCAN can give a metal moments that are too large, or that the real one lacks, and can choose the wrong order."], "values": {"formation_energy_eV_per_atom": -0.228, "energy_above_hull_meV_per_atom": 0, "cohesive_energy_eV_per_atom": 4.67, "band_gap_eV": 0.0, "states_at_fermi_level_per_eV_per_atom": 0.77, "unenhanced_sommerfeld_coefficient_mJ_per_K2_per_mol_of_atoms": 1.81, "density_g_per_cm3": 8.63, "volume_Å3_per_atom": 14.07, "magnetic_order": "antiferromagnetic", "kind_of_order_is_decided_in_this_method": true, "net_moment_μB_per_formula_unit": 0.0, "dimensions_of_bonding": 3, "is_polar": false, "nearest_neighbours_Å": {"V–V": 2.56, "V–Pd": 2.62}, "neighbours": {"V1": "12 V (8 at 2.56 and 4 at 2.99 Å) and 2 Pd at 2.97 Å", "V2": "9 V (4 at 2.56, 1 at 2.87 and 4 at 2.99 Å) and 4 Pd at 2.62 Å", "Pd": "5 V (4 at 2.62 and 1 at 2.97 Å) and 8 Pd (4 at 2.84 and 4 at 2.99 Å)"}, "lowest_mixture_of_other_formulas": [{"formula": "V2Pd", "space_group": "P4/nmm", "share_of_atoms": 0.8, "formation_energy_eV_per_atom": -0.199, "structure_is_by_analogy": true}, {"formula": "VPd2", "space_group": "Immm", "share_of_atoms": 0.2, "formation_energy_eV_per_atom": -0.314, "structure_is_from": "the Materials Project"}], "energy_above_that_mixture_meV_per_atom": -7}, "structure": {"cell": {"a": 2.995, "c": 15.686}, "sites": [["V", "2a", 0, 0, 0], ["V", "4e", 0, 0, 0.4084], ["Pd", "4e", 0, 0, 0.1895]], "relaxed_in": "r²SCAN", "before_relaxation": {"source": "a calculated one from the Open Quantum Materials Database", "space_group": "I4/mmm", "cell": {"a": 2.971, "c": 15.87}, "sites": [["V", "2a", 0, 0, 0], ["V", "4e", 0, 0, 0.4109], ["Pd", "4e", 0, 0, 0.1876]]}}, "notes_on_the_results": {"notes": ["Learned potentials relaxed some other structures of this formula and put them higher, and DFT didn't calculate them. The nearest is in space group P2/m, and is estimated to lie about 105 meV per atom higher.", "The relaxed crystal is itself among the listed phases, one from OQMD."]}, "run_times": {"relaxation_and_ground_state": ["The learned potential PET-OMat, first guess at the structure, which DFT may not use (5 atoms): 7 s on 4 vCPUs (AMD EPYC).", "r²SCAN single point, 10 runs: from 6 s (5 atoms, 800 k-points, light settings) to 26 s (10 atoms, 392 k-points, spin-polarised, light settings) on 4 vCPUs (AMD EPYC), summing to 1.9 min.", "r²SCAN single point, 3 runs (10 atoms, spin-polarised): from 15 s (400 k-points, light settings) to 26 s (800 k-points) on 16 vCPUs (AMD EPYC), summing to 57 s.", "r²SCAN relaxation, 2 runs (5 atoms, 675 k-points, 6 steps): 12 to 13 s each on 4 vCPUs (AMD EPYC).", "r²SCAN relaxation, 2 runs: 10 s (5 atoms, 1,600 k-points, 5 steps) and 22 s (10 atoms, 280 k-points, spin-polarised, 6 steps) on 16 vCPUs (AMD EPYC).", "r²SCAN single point with band energies (10 atoms, 800 k-points, bands at 286 k-points, spin-polarised): 39 s on 16 vCPUs (AMD EPYC).", "Together these used 44 vCPU-minutes."]}}